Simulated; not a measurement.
{"formula": "Li2O", "space_group": "Fm-3m", "property": "the elastic constants, and the bulk, shear and Young's moduli", "method": {"name": "small strains, starting from the crystal as relaxed in vdW-DF-cx", "program": "VASP 6.6.1", "run_in": "vdW-DF-cx", "as_run": ["VASP strained the relaxed crystal, in vdW-DF-cx."], "in_general": "The cell is strained slightly along each independent direction, its atoms are relaxed, and the elastic constants are read from the stresses, in the ground state's own method and magnetic order. The moduli are Hill's means for a dense polycrystal at 0 K. They say how a perfect crystal gives at first, and nothing of when it yields or breaks. Our DFT code, VASP or ABINIT gives the forces and stresses, and our own scripts fit the constants to them. Outside our DFT code they also relax the atoms, and they correct VASP's stress for its cutoff."}, "notes": ["VASP strained the relaxed crystal, in vdW-DF-cx."], "values": {"bulk_modulus_in_GPa": 77, "shear_modulus_in_GPa": 69, "Young's_modulus_in_GPa": 160}, "structure": {"cell": {"a": 4.626}, "sites": [["Li", "8c", 0.25, 0.25, 0.25], ["O", "4a", 0, 0, 0]], "relaxed_in": "vdW-DF-cx", "starting_structure": "a measured one from the Crystallography Open Database"}, "notes_on_the_results": {"notes": ["Elastic constants in GPa (atoms relaxed under strains of about 1%): C₁₁ = 198, C₁₂ = 16.5, C₄₄ = 57.4.", "A polycrystal, by Hill's mean: bulk modulus 77.1 GPa, shear modulus 69.1 GPa, Young's modulus 160 GPa, Poisson's ratio 0.16."]}, "run_times": {"this_calculation": ["The learned potential PET-OMat, finite-difference Hessian to precondition DFT's relaxation, 2 runs (3 atoms): 10 s each on 4 vCPUs (AMD EPYC).", "VASP, vdW-DF-cx relaxation in a fixed cell for the elastic constants, 2 runs (3 atoms, 9×9×9 k-mesh, 2 steps): 19 to 23 s each on 16 vCPUs (AMD EPYC).", "Together these used 13 vCPU-minutes."]}}